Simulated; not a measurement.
{"formula": "Eu2Pt4AlSi3", "space_group": "P-4m2", "property": "relaxed structure and formation energy", "method": {"name": "r²SCAN", "program": "dft", "known_error": "On alloys and other crystals with few anions or none in our tests, it missed measured formation enthalpies by 0.05 eV per atom and volumes by 1.5% on average. Its competing phases and elements may have used any of our builds. Put on one zero, their energies agreed within 0.13 meV per atom in nine of ten, but about one magnetic run in fifty ended in another state."}, "notes": ["A learned potential took the relaxation's first steps, and DFT finished it. No distortion of lower symmetry was looked for, except any that an order of spins or orbitals brings, so the crystal may be unstable against one.", "The values with spin–orbit coupling rest on a further run, with no atom moved and the spins started along c. All the others leave it out.", "The hull is built from a list of measured and predicted phases of these elements, in the same method. Most of those were relaxed by a learned potential and then loosely by DFT, which in a few left the potential's cell as it was.", "In our tests the cohesive energies of 22 transition metals missed by 0.4 eV per atom on average, and a compound carries its elements' errors in proportion.", "The states at the Fermi level are averaged over about 0.1 eV.", "A label such as Pt1 counts that element's sites, in the structure's order.", "Our list of phases has no other structure of this formula, so none was compared.", "r²SCAN puts Eu's filled 4f levels too high, which narrows the gap of a compound of divalent Eu or closes it, and its volume can be 5% too small. It also binds trivalent Eu too weakly, by about 0.6 eV for each Eu atom beyond its usual error, in our test against measurement.", "r²SCAN can choose the wrong magnetic order in a metal."], "caution": "Some of these results are doubtful; see the notes after them.", "structure": {"cell": {"a": 4.228, "c": 10.086}, "sites": [["Eu", "2g", 0, 0.5, 0.2506], ["Pt", "1a", 0, 0, 0], ["Pt", "1b", 0.5, 0.5, 0], ["Pt", "2g", 0, 0.5, 0.632], ["Al", "1c", 0.5, 0.5, 0.5], ["Si", "1d", 0, 0, 0.5], ["Si", "2g", 0, 0.5, 0.871]], "relaxed_in": "r²SCAN", "before_relaxation": {"source": "a guess, made by putting other elements into another crystal's structure, and relaxing or resizing it with learned potentials", "space_group": "P-4m2", "cell": {"a": 4.212, "c": 10.151}, "sites": [["Eu", "2g", 0, 0.5, 0.2515], ["Pt", "1a", 0, 0, 0], ["Pt", "1b", 0.5, 0.5, 0], ["Pt", "2g", 0, 0.5, 0.6318], ["Al", "1c", 0.5, 0.5, 0.5], ["Si", "1d", 0, 0, 0.5], ["Si", "2g", 0, 0.5, 0.8705]]}}, "values": {"formation_energy_eV_per_atom": -1.094, "energy_above_hull_meV_per_atom": 5, "cohesive_energy_eV_per_atom": 5.56, "band_gap_eV": 0.0, "states_at_fermi_level_per_eV_per_atom": 0.76, "unenhanced_sommerfeld_coefficient_mJ_per_K2_per_mol_of_atoms": 1.8, "density_g_per_cm3": 11.01, "volume_Å3_per_atom": 18.03, "magnetic_order": "antiferromagnetic", "kind_of_order_is_decided_in_this_method": true, "net_moment_μB_per_formula_unit": 0.0, "formation_energy_with_spin_orbit_eV_per_atom": -1.088, "band_gap_with_spin_orbit_eV": 0.0, "states_at_fermi_level_with_spin_orbit_per_eV_per_atom": 0.96, "dimensions_of_bonding": 3, "is_polar": false, "nearest_neighbours_Å": {"Pt–Si": 2.41, "Pt–Al": 2.5, "Eu–Pt": 3.22}, "neighbours": {"Eu": "8 Pt (4 at 3.22 and 4 at 3.29 Å), 6 Si (4 at 3.23 and 2 at 3.29 Å) and 2 Al at 3.29 Å [1 more Si at 3.83 Å]", "Pt1 and Pt2": "4 Si at 2.48 Å, 4 Pt at 2.99 Å and 4 Eu at 3.29 Å", "Pt3": "3 Si (1 at 2.41 and 2 at 2.50 Å), 2 Al at 2.50 Å and 4 Eu at 3.22 Å", "Al": "4 Pt at 2.50 Å, 4 Si at 2.99 Å and 4 Eu at 3.29 Å", "Si1": "4 Pt at 2.50 Å, 4 Al at 2.99 Å and 4 Eu at 3.29 Å [distorted cuboctahedron]", "Si2": "5 Pt (1 at 2.41 and 4 at 2.48 Å) and 4 Eu at 3.23 Å [1 more Eu at 3.83 Å]"}, "shortest_distances_of_other_pairs_Å": {"Si–Si": 3.96}, "lowest_mixture_of_other_formulas": [{"formula": "EuPt2Si2", "space_group": "P4/nmm", "share_of_atoms": 0.5, "formation_energy_eV_per_atom": -1.07, "structure_is_by_analogy": true}, {"formula": "EuPtSi", "space_group": "P2_13", "share_of_atoms": 0.3, "formation_energy_eV_per_atom": -1.139, "structure_is_from": "the Materials Project"}, {"formula": "PtAl", "space_group": "P2_13", "share_of_atoms": 0.2, "formation_energy_eV_per_atom": -1.11, "structure_is_from": "the Materials Project"}], "energy_above_that_mixture_meV_per_atom": 5}, "notes_on_the_results": {"notes": ["The formation energy is relative to distorted bcc Eu (antiferromagnetic in r²SCAN), fcc Pt, fcc Al and diamond Si.", "The relaxed crystal is itself among the listed phases, one built by analogy with a form of La₂Pt₄AlSi₃.", "Spin–orbit coupling's change in the states at the Fermi level is so large that it may come from a sharp peak in the density of states, and is then unreliable."]}, "run_times": {"relaxation_and_ground_state": ["The learned potential PET-OMat, first guess at the structure, which DFT may not use (10 atoms): 11 s on 4 vCPUs (AMD EPYC).", "r²SCAN single point, 4 runs (10 atoms, spin-polarised): from 22 s (64 k-points) to 51 s (486 k-points) on 4 vCPUs (Intel Xeon), summing to 2.2 min.", "r²SCAN single point, 7 runs (spin-polarised): from 22 s (20 atoms, 128 k-points, light settings) to 2.3 min (40 atoms, 64 k-points, light settings) on 16 vCPUs (Intel Xeon), summing to 6.5 min.", "r²SCAN relaxation (10 atoms, 200 k-points, spin-polarised, 5 steps): 17 s on 16 vCPUs (Intel Xeon).", "r²SCAN single point with band energies (20 atoms, 288 k-points, bands at 123 k-points, spin-polarised): 1.8 min on 16 vCPUs (Intel Xeon).", "r²SCAN single point with density of states (20 atoms, 75 k-points, 600-point k-mesh for the density of states, spin-polarised): 34 s on 16 vCPUs (AMD EPYC).", "r²SCAN+SOC single point with density of states (20 atoms, 75 k-points, 600-point k-mesh for the density of states): 2.6 min on 16 vCPUs (Intel Xeon).", "Together these used 3.3 vCPU-hours."]}}